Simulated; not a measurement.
{"formula": "BaIr2GaP", "space_group": "I4mm", "property": "orbital make-up of the electronic states", "method": {"name": "r²SCAN, with Löwdin's projections of the states", "program": "our DFT code", "known_error": "In our tests on 61 crystals, our DFT code and VASP agreed within 0.05 eV on a centre and 1 point on a share nine times in ten, but another choice of orbitals often changes a share by 10 to 60% of itself, and typically moves a centre by 0.1 eV, or by 0.3 for an early metal's d and 0.7 for a metal's p."}, "notes": ["Our DFT code projects the states on free atoms' orbitals, made orthogonal by Löwdin's method, and our own script averages over energy, so counts and shares are approximate.", "A shell's centre is the mean energy of the middle 80% of its filled states, over all its element's atoms, and its marks are the means around their 10% and 90% points. Its count includes its share of the bonds, so a formally empty shell has one too.", "Energies are from the Fermi level, and states are counted down to −12 eV, or −17 for Ba 5p, Ga 4s, Ga 4p and P 3p. A shell may have gaps between its marks, so its centre is a mean and needn't be a level. Weight in a distant band can pull a mark far out, and the centre too.", "Densities of states are of both spins, and are converged to about 5%, except beside narrow peaks and in dips. Those at the Fermi level are averaged over about 0.1 eV, so beside a steep edge they take in its tail.", "The rest of the states lies in shells that aren't named, such as most elements' outer s, or in no orbital, as between the atoms. Most metals' empty p shells aren't projected on, so their neighbours' counts and shares take in part of that weight.", "The empty d shell of Ba is projected on for the shares, and not for the counts.", "The d shell of Ba is wide enough to take in part of the neighbours' states, so its weight at the Fermi level can be too high.", "These states are calculated without spin–orbit coupling, which would split Ba 5p and Ir 5d."], "values": {"filled_shells": {"Ba 5p": {"electrons_per_atom": 6.0, "centre_eV": -13.85, "lower_mark_eV": -14.3, "upper_mark_eV": -12.8}, "Ir 5d": {"electrons_per_atom": 8.0, "centre_eV": -3.25, "lower_mark_eV": -6.1, "upper_mark_eV": -1.3}, "Ga 4s": {"electrons_per_atom": 1.5, "centre_eV": -6.55, "lower_mark_eV": -8.3, "upper_mark_eV": -1.4}, "Ga 4p": {"electrons_per_atom": 2.4, "centre_eV": -3.09, "lower_mark_eV": -7.6, "upper_mark_eV": -0.9}, "P 3p": {"electrons_per_atom": 3.7, "centre_eV": -4.93, "lower_mark_eV": -7.1, "upper_mark_eV": -1.5}}, "states_at_the_fermi_level_per_eV_per_atom": 0.2, "mean_states_per_eV_per_atom_in_ranges_from_the_fermi_level": {"−1.5 to 0 eV": 0.44, "−0.3 to 0 eV": 0.22, "0 to 0.3 eV": 0.23, "0 to 1.5 eV": 0.49}, "shares_at_the_fermi_level_percent": {"Ir 5d": 37, "Ga 4p": 16, "P 3p": 16, "Ba 5d": 13, "Ga 4s": 5, "the rest": 12}, "states_at_the_fermi_level_per_eV_per_atom_of_its_element": {"Ba 5d": 0.13, "Ir 5d": 0.18, "Ga 4s": 0.053, "Ga 4p": 0.16, "P 3p": 0.16}}, "structure": {"cell": {"a": 4.1, "c": 12.338}, "sites": [["Ba", "2a", 0, 0, 0], ["Ir", "4b", 0, 0.5, 0.232], ["Ga", "2a", 0, 0, 0.3464], ["P", "2a", 0, 0, 0.6453]], "relaxed_in": "r²SCAN", "starting_structure": "a calculated one from the Open Quantum Materials Database"}, "ground_state": {"method": "r²SCAN", "program": "our DFT code", "energy_above_hull_meV_per_atom": 0, "magnetic_order": "none"}, "notes_on_the_results": {"notes": ["Within 1.5 eV of the Fermi level the density of states, per eV and atom and averaged over about 0.1 eV, is highest (1.03) at +1.40 eV. Within 1.5 eV of the Fermi level it is lowest (0.19) at +0.05 eV."]}, "run_times": {"this_property": ["Our DFT code, r²SCAN single point with density of states, 2 runs (5 atoms, 9×9×9 k-mesh, 17×17×17 k-mesh for the density of states): 18 to 19 s each on 16 vCPUs (AMD EPYC).", "Of these, the runs added for the analysis of the shells (methods run: r²SCAN) used 4.8 vCPU-minutes.", "Of these, the runs added for the analysis of the Fermi level (methods run: r²SCAN) used 5.1 vCPU-minutes.", "A calculation may also rest on runs that weren't added for it."]}}